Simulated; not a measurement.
{"formula": "C12H12BiCl3N2", "space_group": "P-1", "property": "spin–orbit splittings at the band edges", "method": {"name": "r²SCAN with spin–orbit coupling", "program": "dft", "known_error": "In our tests on 11 semiconductors with no atom heavier than tellurium, r²SCAN's split-off energies were typically 5% under the measured ones (in Carrier and Wei, arXiv:cond-mat/0403409), while its gaps are usually too narrow, and its spin splittings have had only one test against measurement (Sakano et al., arXiv:1205.3005)."}, "notes": ["The bands, and so the gap, were made self-consistent with spin–orbit coupling, with no atom moved.", "The crystal has an inversion, which with time reversal keeps every level twofold, so no band's spins are split.", "Coordinates of k are in the reciprocal axes of the conventional cell.", "The remaining notes are on the crystal's structure and ground state.", "Without spin–orbit coupling, the gap in r²SCAN+rVV10 of a compound of Pb, Bi or Po can be far wider than the real one, as it is in PbTe and Bi₂Te₃.", "With spin–orbit coupling a gap in r²SCAN+rVV10 is usually too narrow, so it needn't be nearer the real one than the gap without."], "structure": {"cell": {"a": 8.759, "b": 9.207, "c": 10.373, "alpha": 67.97, "beta": 71.17, "gamma": 75.25}, "sites": [["N", "2i", 0.1128, 0.1392, 0.2035], ["N", "2i", 0.2571, 0.2291, 0.7436], ["H", "2i", 0.0384, 0.3182, 0.0334], ["H", "2i", 0.099, 0.4305, 0.6679], ["H", "2i", 0.216, 0.5014, 0.0152], ["H", "2i", 0.199, 0.9749, 0.3743], ["H", "2i", 0.2845, 0.6164, 0.6258], ["H", "2i", 0.2834, 0.5209, 0.3575], ["H", "2i", 0.3868, 0.1384, 0.3657], ["H", "2i", 0.3695, 0.7887, 0.223], ["H", "2i", 0.4173, 0.5516, 0.0974], ["H", "2i", 0.4298, 0.0407, 0.8146], ["H", "2i", 0.4308, 0.3522, 0.406], ["H", "2i", 0.4422, 0.6217, 0.8504], ["C", "2i", 0.1172, 0.284, 0.1054], ["C", "2i", 0.2171, 0.3848, 0.0953], ["C", "2i", 0.2081, 0.0912, 0.2945], ["C", "2i", 0.2171, 0.3868, 0.6925], ["C", "2i", 0.3187, 0.3351, 0.1885], ["C", "2i", 0.3122, 0.1844, 0.2896], ["C", "2i", 0.3218, 0.4897, 0.6683], ["C", "2i", 0.4028, 0.169, 0.7733], ["C", "2i", 0.4089, 0.4653, 0.3233], ["C", "2i", 0.4324, 0.4372, 0.1803], ["C", "2i", 0.4747, 0.4288, 0.6973], ["C", "2i", 0.4862, 0.7357, 0.2481], ["Bi", "2i", 0.0706, 0.0444, 0.7756], ["Cl", "2i", 0.0321, 0.7439, 0.4371], ["Cl", "2i", 0.182, 0.823, 0.0209], ["Cl", "2i", 0.3051, 0.9013, 0.6223]], "relaxed_in": "r²SCAN+rVV10", "starting_structure": "a measured one from the Crystallography Open Database"}, "values": {"r²SCAN_gap_without_the_coupling_eV": 3.53, "r²SCAN_gap_with_the_coupling_eV": 3.27, "valence_top_at": "zone-boundary point k = (0.5, 0.5, 0)", "conduction_bottom_at": "zone-boundary point k = (0.5, 0.5, 0.5)", "valence_spin_splitting_meV": 0, "valence_spin_splitting_coefficient_α_eV_Å": 0, "conduction_spin_splitting_meV": 0, "conduction_spin_splitting_coefficient_α_eV_Å": 0}, "ground_state": {"method": "r²SCAN+rVV10", "program": "dft", "energy_above_hull_meV_per_atom": 177, "magnetic_order": "none"}, "notes_on_the_results": {"notes": ["Without the coupling, neither edge is a threefold level that lies clear of the other bands, so no split-off energy is given."]}, "run_times": {"this_property": ["r²SCAN single point, 2 runs (60 atoms): 13 s (18 k-points) and 22 s (64 k-points) on 16 vCPUs (AMD EPYC).", "r²SCAN single point with band energies, 3 runs (60 atoms, 18 k-points): from 15 s (bands at 24 k-points) to 35 s (bands at 68 k-points) on 16 vCPUs (AMD EPYC), summing to 72 s.", "r²SCAN+SOC single point with band energies (60 atoms, 18 k-points, with a search for the band edges over many further k-points): 46 s on 16 vCPUs (AMD EPYC).", "Together these used 41 vCPU-minutes."]}}